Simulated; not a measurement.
{"formula": "Mg2TaPt3Sb3", "space_group": "Cc", "property": "effective masses", "method": {"name": "r²SCAN without spin–orbit coupling or phonons, as the bare bands' conductivity masses, averaged over each edge's carriers at 300 K", "program": "The DFT code and BoltzTraP2 26.3.1", "known_error": "In our tests against HSE06 with spin–orbit coupling, r²SCAN's mean masses were 8% off for the electrons of 12 semiconductors and 13% off for the holes of nine, which were mostly too light."}, "notes": ["A carrier's mass is the harmonic mean over directions.", "The distance to the next band is the least at one k-point, among the states within 0.1 eV of the edge.", "A density-of-states mass gives the effective density of states at 300 K, and can lie under the conductivity mass where a band isn't parabolic.", "Spin–orbit coupling on its heavy atoms can change the masses markedly.", "The remaining notes are on the crystal's structure and ground state.", "The ground state's band edges weren't searched for again with spin–orbit coupling, so its gap with that may be too wide. The ground state's two gaps alone don't show whether spin–orbit coupling has inverted the bands."], "caution": "Some of these results are doubtful; see the notes after them.", "structure": {"cell": {"a": 7.7, "b": 13.325, "c": 7.707, "beta": 109.57}, "sites": [["Mg", "4a", 0, 0.0834, 0], ["Mg", "4a", 0.0059, 0.2519, 0.5007], ["Ta", "4a", 0.0054, 0.4174, 0.0018], ["Pt", "4a", 0.3628, 0.416, 0.1215], ["Pt", "4a", 0.3855, 0.2409, 0.6226], ["Pt", "4a", 0.3906, 0.0744, 0.1376], ["Sb", "4a", 0.2429, 0.085, 0.7559], ["Sb", "4a", 0.2567, 0.2462, 0.2503], ["Sb", "4a", 0.2635, 0.4114, 0.7489]], "relaxed_in": "r²SCAN", "starting_structure": "a calculated one from the Open Quantum Materials Database"}, "values": {"electron_mass_mₑ": 0.27, "electron_masses_by_direction_mₑ": {"at 14° from [10−1]": 0.21, "along b": 0.3, "at 14° from [101]": 0.34}, "electron_density_of_states_mass_mₑ": 0.22, "effective_density_of_conduction_states_at_300_K_per_cm3": 2.5e+18, "conduction_bottom_at": "Γ", "distance_to_the_next_conduction_band_eV": 0.93, "hole_mass_mₑ": 0.44, "hole_masses_by_direction_mₑ": {"at 2° from c": 0.23, "along b": 0.6, "at 2° from the normal to the bc plane": 1.2}, "hole_density_of_states_mass_mₑ": 0.55, "effective_density_of_valence_states_at_300_K_per_cm3": 1e+19, "valence_top_at": "Γ", "distance_to_the_next_valence_band_eV": 0.1}, "ground_state": {"method": "r²SCAN", "program": "dft", "energy_above_hull_meV_per_atom": 0, "magnetic_order": "none"}, "notes_on_the_results": {"notes": ["Spin–orbit coupling may invert these bands, which would make these masses false.", "The remaining notes are on the crystal's structure and ground state.", "Without spin–orbit coupling, a narrow gap in r²SCAN of a compound of Sb, Te, Hg or Tl can be too wide as well as too narrow."]}, "run_times": {"this_property": ["r²SCAN single point with band energies, 6 runs (18 atoms, 4×4×4 k-mesh): from 23 s (bands at 52 k-points) to 1.8 min (bands at 320 k-points) on 16 vCPUs (AMD EPYC), summing to 7.2 min.", "BoltzTraP2, band interpolation and Boltzmann transport (18 atoms, 4 bands, 744 irreducible k-points): 22 s on 4 vCPUs (AMD EPYC).", "Together these used 1.9 vCPU-hours."]}}